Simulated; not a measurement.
{"formula": "Ba8AgAu2P", "space_group": "P2/m", "property": "relaxed structure and formation energy", "method": {"name": "r²SCAN", "program": "dft", "known_error": "On alloys and other crystals with few anions or none in our tests, it missed measured formation enthalpies by 0.05 eV per atom and volumes by 1.5% on average. Its competing phases and elements may have used any of our builds. Put on one zero, their energies agreed within 0.13 meV per atom in nine of ten, but about one magnetic run in fifty ended in another state."}, "notes": ["A learned potential took the relaxation's first steps, and DFT finished it. No distortion of lower symmetry was looked for, except any that an order of spins or orbitals brings, so the crystal may be unstable against one.", "The values with spin–orbit coupling rest on a further run, with no atom moved and the spins started along c. All the others leave it out.", "The hull is built from a list of measured and predicted phases of these elements, in the same method. Most of those were relaxed by a learned potential and then loosely by DFT, which in a few left the potential's cell as it was.", "In our tests the cohesive energies of 22 transition metals missed by 0.4 eV per atom on average, and a compound carries its elements' errors in proportion.", "The states at the Fermi level are averaged over about 0.1 eV.", "A label such as Ba1 counts that element's sites, in the structure's order.", "The formation energy is relative to bcc Ba, fcc Ag, fcc Au and black P (measured enthalpies usually start from red P or else from white P, which lies higher).", "Our list of phases has no other structure of this formula, so none was compared."], "caution": "Some of these results are doubtful; see the notes after them.", "values": {"formation_energy_eV_per_atom": -0.556, "energy_above_hull_meV_per_atom": 35, "cohesive_energy_eV_per_atom": 3.01, "band_gap_eV": 0.0, "states_at_fermi_level_per_eV_per_atom": 0.67, "unenhanced_sommerfeld_coefficient_mJ_per_K2_per_mol_of_atoms": 1.58, "density_g_per_cm3": 4.6, "volume_Å3_per_atom": 49.11, "magnetic_order": "ferromagnetic", "kind_of_order_is_decided_in_this_method": false, "net_moment_μB_per_formula_unit": 0.59, "formation_energy_with_spin_orbit_eV_per_atom": -0.555, "band_gap_with_spin_orbit_eV": 0.0, "dimensions_of_bonding": 3, "is_polar": false, "nearest_neighbours_Å": {"Ba–P": 3.18, "Ba–Au": 3.27, "Ba–Ag": 3.37}, "neighbours": {"Ba1": "2 Au at 3.27 Å and 1 Ag at 3.39 Å", "Ba2": "1 P at 3.18 Å and 2 Au at 3.31 Å", "Ba3": "1 P at 3.20 Å, 1 Au at 3.35 Å and 1 Ag at 3.37 Å", "Ag": "6 Ba (4 at 3.37 and 2 at 3.39 Å) [octahedron, angles 84 to 96°]", "Au": "6 Ba (2 at 3.27, 2 at 3.31 and 2 at 3.35 Å) [octahedron, angles 83 to 93°]", "P": "6 Ba (2 at 3.18 and 4 at 3.20 Å) [PBa₆ octahedron]"}, "lowest_mixture_of_other_formulas": [{"formula": "Ba3Au", "space_group": "P6_322", "share_of_atoms": 0.5, "formation_energy_eV_per_atom": -0.436, "structure_is_from": "our own calculations"}, {"formula": "Ba3P2", "space_group": "I-42d", "share_of_atoms": 0.208, "formation_energy_eV_per_atom": -1.243, "structure_is_from": "the Materials Project"}, {"formula": "BaAg", "space_group": "Pnma", "share_of_atoms": 0.167, "formation_energy_eV_per_atom": -0.267, "structure_is_from": "the Materials Project"}, {"formula": "Ba2Au", "space_group": "Fd-3m", "share_of_atoms": 0.125, "formation_energy_eV_per_atom": -0.562, "structure_is_from": "Alexandria"}], "energy_above_that_mixture_meV_per_atom": 35}, "structure": {"cell": {"a": 7.737, "b": 9.569, "c": 7.96, "beta": 90.68}, "sites": [["Ba", "2m", 0.2806, 0, 0.3296], ["Ba", "2n", 0.2689, 0.5, 0.306], ["Ba", "4o", 0.2221, 0.262, 0.8203], ["Ag", "1a", 0, 0, 0], ["Au", "2l", 0.5, 0.2565, 0.5], ["P", "1b", 0, 0.5, 0]], "relaxed_in": "r²SCAN", "before_relaxation": {"source": "a calculated one from the Alexandria database", "space_group": "P2/m", "cell": {"a": 7.717, "b": 9.641, "c": 7.993, "beta": 90.23}, "sites": [["Ba", "2m", 0.2727, 0, 0.3349], ["Ba", "2n", 0.2592, 0.5, 0.313], ["Ba", "4o", 0.2286, 0.2619, 0.8261], ["Ag", "1a", 0, 0, 0], ["Au", "2l", 0.5, 0.2566, 0.5], ["P", "1b", 0, 0.5, 0]]}}, "notes_on_the_results": {"notes": ["The magnetic order is undecided, since no order with opposed spins was tried. DFT often gives a metal weak moments that the real one lacks, so this one's may not be real.", "Its states at the Fermi level have no value with spin–orbit coupling, since the ground state and the further runs with it and without it don't all have the same net moment, which may or may not be the coupling's doing."]}, "run_times": {"relaxation_and_ground_state": ["The learned potential PET-MAD, first guess at the structure, which DFT may not use (12 atoms): 15 s on 4 vCPUs (AMD EPYC).", "r²SCAN single point, 2 runs (12 atoms): 20 s (60 k-points, light settings) and 49 s (16 k-points, spin-polarised) on 4 vCPUs (AMD EPYC).", "r²SCAN single point, 3 runs (12 atoms, 60 k-points, spin-polarised, light settings): 20 to 24 s each on 16 vCPUs (AMD EPYC), summing to 67 s.", "r²SCAN relaxation, 3 runs (12 atoms): from 37 s (150 k-points, 5 steps) to 2.3 min (150 k-points, spin-polarised, 3 steps) on 16 vCPUs (AMD EPYC), summing to 4.5 min.", "r²SCAN single point with band energies (12 atoms, 150 k-points, bands at 147 k-points, spin-polarised): 2.3 min on 16 vCPUs (AMD EPYC).", "r²SCAN single point with density of states (12 atoms, 36 k-points, 288-point k-mesh for the density of states, spin-polarised): 42 s on 16 vCPUs (AMD EPYC).", "r²SCAN+SOC single point with density of states (12 atoms, 36 k-points, 288-point k-mesh for the density of states): 3.7 min on 16 vCPUs (AMD EPYC).", "Together these used 3.4 vCPU-hours."]}}